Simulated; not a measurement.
{"film": "amorphous HfO₂", "guest": "Al", "charge": "+1", "method": "Plane-wave PAW DFT in our DFT code, at Γ, in fixed periodic cells with one added atom of the guest. Many starts were proposed by a learned potential, and r²SCAN found every structure here, with a cutoff of 330 eV, coarse grids and a held total spin. Energies are single points at those structures, with a free spin and the program's search for lower electronic states, in r²SCAN, r²SCAN+rVV10 and PBEsol at 570 eV, and in HSE06 and DD-PBE0 at 510 eV. (The cutoffs are smooth, and the program's warnings quote their upper ends, 10% higher.) Another method may prefer another site, spin or path than r²SCAN's. DD-PBE0 is PBE0 with 1/ε∞ of exact exchange, here 0.23. A full shell with a wide gap was tested for a magnetic state only in r²SCAN. There is no spin–orbit coupling, and no thermal or zero-point term. A cell's highest filled and lowest empty Kohn–Sham levels are given where they lie at the guest, shifted for its images, which can put them outside the gap.", "cells": "The film is modelled by 6 periodic cells, with no surface, which were chosen from 12 for a low energy and a wide gap. First the learned potential PET-MAD-S 1.6 quenched them from the melt at a median rate of about 70 K/ps, with springs to keep hot anions from pairing. r²SCAN, in an earlier build of our DFT code, then aged each by keeping whichever of over 100 local disturbances lowered it, and r²SCAN+rVV10 relaxed it to zero stress. This record uses 4 of them.", "check_against_measurements": "This film and charge haven't been checked. In the method's main check, which it missed, singly charged ions' barriers in SiO₂ and As₂Se₃ were about a quarter too low. Six looser comparisons were from 56% too low to 31% too high, and four disputed or doubtful measurements were missed by factors of 2 to 9.", "known_errors": "Cells' barriers scatter by a median 21% of their mean. A missed chain leaves a barrier too high, and a missed site too low. Searched twice as hard from another seed, 11 barriers under 2.8 eV moved by a mean of 7% (37% at worst). Higher ones are usually too high: 11 moved by a mean of 12% (39% at worst), mostly downwards. The RPA, at r²SCAN's structures, differed from 113 full shells' barriers by a mean of 4%, and VASP's r²SCAN from 14 barriers by 1%. In cells four times as large, 9 barriers at charge +1 moved by a mean of 1.4%, and 3 other saddles weren't found again. Real films have rarer and deeper traps, and other defects, than a few small cells do.", "film_alone": {"atoms_in_a_cell": {"Hf": 36, "O": 72}, "density_g_per_cm3": 9.71, "r²SCAN_permittivity_at_Γ_as_a_median_of_three_cells": {"static": 19.0, "optical": 4.43}, "gap_at_Γ_eV": {"r²SCAN": 4.46, "r²SCAN+rVV10": 4.43, "PBEsol": 3.91, "HSE06": 5.57, "DD-PBE0": 6.14}}, "definitions": "A cell's barrier is the highest top on the lowest chain of hops found that takes the guest from its lowest site to a site at least 10 Å away, and counts from the lowest site. The search, in r²SCAN, pulled the guest from the low sites in many directions, ran elastic bands between some of them, converged the saddles that mattered, and relaxed to both sides of each. The other methods were run only at the first site and r²SCAN's one or two highest tops, so they can miss their own highest. It's that atom's own barrier, with no field and no other defect. The charge is the whole cell's, and the barrier has no correction for its images. The film's strain energy is that of its atoms as they stand, with the guest taken away, over the untouched film. Its lasting change compares the last site with the first, each emptied and relaxed. Two of the film's atoms count as bonded up to 0.33 Å over their covalent radii's sum, unless both are Si, Ge, B or P and they share two or more N, O or C neighbours. A bond is listed as broken or made only if their distance also changes by over 0.5 Å, and a metal's contacts with metals, Si or Ge aren't listed.", "methods_spread_percent_of_r²SCAN's": 8, "methods_agree_on_the_cells'_order": true, "rates": {"about": "log₁₀ of the rate a second of such a move, from each method's mean barrier, with an assumed prefactor of 10¹³ a second, no field, and the film and the charge unchanged. An error of 0.2 eV is 1.5 powers of ten at 400 °C.", "100 °C": {"r²SCAN": -33.7, "r²SCAN+rVV10": -33.7, "PBEsol": -30.5, "HSE06": -34.1, "DD-PBE0": -34.1, "r²SCAN's_slowest_and_fastest_cells": [-38.0, -24.5]}, "400 °C": {"r²SCAN": -12.9, "r²SCAN+rVV10": -12.9, "PBEsol": -11.1, "HSE06": -13.1, "DD-PBE0": -13.1, "r²SCAN's_slowest_and_fastest_cells": [-15.3, -7.8]}}, "by_cell": {"cell 1": {"search": "11 paths that a learned potential proposed, 620 pulls and 27 bands met 237 sites and 49 converged saddles, in 21,013 force calls, of which the last 5,051 gained little or nothing. It had gone on from a lower site that was found after it first ended.", "r²SCAN": {"lowest_site": {"film's_bonds_changed": {"broken": {"Hf–O": 6}, "made": {"Hf–O": 5}}, "neighbours_Å": "O 1.82, O 1.83, O 1.84, O 1.89, O 1.90, O 1.99", "guest's_Bader_charge_e": 2.59, "cell's_moment_μB": 0, "film's_strain_energy_eV": 7.62, "atoms_within_3.6_Å_of_the_guest_xyz": "O -1.68 0.62 0.32; O -0.14 -1.64 -0.81; O -0.33 0.64 -1.69; O 1.79 -0.51 0.32; O 0.60 1.75 0.43; O -0.20 -0.97 1.72; Hf -2.26 -0.87 1.65; Hf 0.96 2.23 -1.64; Hf 1.82 -0.24 2.39; Hf 1.35 -2.70 0.21; Hf 0.67 -0.97 -2.82; Hf -1.01 2.15 1.97; O 0.58 1.29 2.95; O 1.99 0.68 -2.52; Hf -2.42 1.88 -1.22; O 2.41 -1.79 -1.70; O -2.84 -2.05 0.03; Hf 3.38 0.06 -1.09"}, "highest_top": {"distance_from_the_lowest_site_Å": 3.7, "film's_bonds_changed_since_then": {"broken": {"Hf–O": 6}, "made": {"Hf–O": 9}}, "neighbours_Å": "O 1.85, O 1.91, O 1.97, O 2.45, Hf 3.16", "guest's_Bader_charge_e": 1.52, "cell's_moment_μB": 0, "highest_filled_level": {"over_the_film's_valence_edge_eV": 2.13, "share_on_the_guest": 0.31}, "film's_strain_energy_eV": 4.93, "atoms_within_3.6_Å_of_the_guest_xyz": "O -0.81 1.66 -0.06; O -0.32 -0.45 1.83; O -0.14 -1.91 -0.46; O -0.87 0.29 -2.27; Hf 1.59 -1.97 0.88; Hf 0.40 1.95 -1.94; O 2.48 -0.23 1.31; O 2.31 -1.54 -1.02; Hf -2.57 1.03 -1.15; Hf 3.06 0.35 -0.67; O -3.14 0.05 0.69; O 0.79 2.15 2.28; Hf -0.27 3.36 1.03; Hf -2.34 -0.63 2.56; O 2.42 1.71 -2.04"}, "hops": [{"top_eV": 3.04, "neighbours_at_the_top_Å": "O 1.79, O 1.80, O 1.96, O 2.00, O 2.38", "next_site_eV": 0.61, "neighbours_there_Å": "O 1.79, O 1.83, O 1.85, O 1.91, O 2.06", "guest_moves_Å": 0.4, "film's_largest_move_Å": 3.6, "lesser_sites_passed": 4}, {"top_eV": 3.56, "top_is": "a site with next to no barrier beside it", "neighbours_at_the_top_Å": "O 1.85, O 1.91, O 1.97, O 2.45, Hf 3.16", "next_site_eV": 1.57, "neighbours_there_Å": "O 1.74, O 1.80, O 1.86, Hf 2.73", "guest_moves_Å": 5.6, "film's_largest_move_Å": 1.1, "lesser_sites_passed": 6}, {"top_eV": 3.14, "neighbours_at_the_top_Å": "O 1.76, O 1.80, O 2.04, O 2.06, Hf 3.05", "next_site_eV": 1.52, "neighbours_there_Å": "O 1.71, O 1.73, O 1.77, O 1.77", "guest_moves_Å": 4.2, "film's_largest_move_Å": 1.0, "lesser_sites_passed": 2}, {"top_eV": 2.14, "neighbours_at_the_top_Å": "O 1.72, O 1.78, O 1.81, O 1.87, O 2.15", "next_site_eV": 1.29, "neighbours_there_Å": "O 1.73, O 1.76, O 1.78, O 1.82", "guest_moves_Å": 1.0, "film's_largest_move_Å": 1.4, "lesser_sites_passed": 1}, {"top_eV": 1.47, "neighbours_at_the_top_Å": "O 1.79, O 1.83, O 1.84, O 1.88, O 2.24", "next_site_eV": 1.08, "neighbours_there_Å": "O 1.80, O 1.87, O 1.91, O 1.97, O 2.02", "guest_moves_Å": 0.5, "film's_largest_move_Å": 0.7, "lesser_sites_passed": 1}, {"top_eV": 2.09, "neighbours_at_the_top_Å": "O 1.71, O 1.72, O 1.73", "next_site_eV": 1.67, "neighbours_there_Å": "O 1.72, O 1.75, O 1.77, O 1.85", "guest_moves_Å": 1.6, "film's_largest_move_Å": 0.6, "lesser_sites_passed": 1}], "film's_bonds_changed_at_the_end": {"broken": {"Hf–O": 8}, "made": {"Hf–O": 12}}, "lasting_change_in_the_film_eV": -0.21}}, "cell 2": {"search": "547 pulls and 27 bands met 294 sites and 45 converged saddles, in 25,346 force calls, of which the last 5,394 gained little or nothing.", "r²SCAN": {"lowest_site": {"film's_bonds_changed": {"broken": {"Hf–O": 11}, "made": {"Hf–O": 19}}, "neighbours_Å": "O 1.77, O 1.78, O 1.80, O 1.90, O 2.21", "guest's_Bader_charge_e": 2.58, "cell's_moment_μB": 0, "film's_strain_energy_eV": 7.58, "atoms_within_3.6_Å_of_the_guest_xyz": "O -0.79 1.58 0.12; O 1.77 0.03 -0.21; O -1.16 -1.30 0.44; O -0.20 0.10 -1.89; O 0.36 -0.13 2.18; O 0.61 -2.25 -1.30; Hf -0.32 -2.14 2.18; Hf -3.00 -0.88 -0.54; Hf 2.60 -0.21 1.89; Hf 1.61 -0.92 -2.64; Hf -1.31 2.27 -1.96; Hf 2.43 2.05 -0.84; O 2.36 1.72 1.53; O 1.72 -2.35 1.59; Hf -2.14 2.32 1.46; O -2.80 0.50 -2.07"}, "highest_top": {"distance_from_the_lowest_site_Å": 4.5, "film's_bonds_changed_since_then": {"broken": {"Hf–O": 12}, "made": {"Hf–O": 10}}, "neighbours_Å": "O 1.71, O 1.83, O 1.84, O 1.86, O 2.34, Hf 2.56", "guest's_Bader_charge_e": 2.56, "cell's_moment_μB": 0, "film's_strain_energy_eV": 9.71, "atoms_within_3.6_Å_of_the_guest_xyz": "O -0.41 -0.85 1.42; O 0.62 1.66 0.44; O 0.35 -0.94 -1.54; O -1.35 1.03 -0.77; O 2.32 0.07 -0.33; Hf 1.40 1.13 -1.81; Hf -1.46 2.41 0.85; O -0.71 1.46 2.51; Hf -1.50 -2.51 0.96; O -2.98 -1.05 0.06; O 0.39 -3.32 0.81; O -0.12 0.96 -3.34; O -1.38 -3.04 -0.99; Hf 1.34 2.11 2.44; Hf 0.93 -3.20 -1.30; O 0.42 3.02 -1.88"}, "hops": [{"top_eV": 2.0, "neighbours_at_the_top_Å": "O 1.77, O 1.78, O 1.83, O 1.83", "next_site_eV": 0.43, "neighbours_there_Å": "O 1.85, O 1.86, O 1.87, O 1.90, O 1.98, O 1.98", "guest_moves_Å": 2.9, "film's_largest_move_Å": 1.0, "lesser_sites_passed": 3}, {"neighbours_at_the_top_Å": "O 1.71, O 1.83, O 1.84, O 1.86, O 2.34, Hf 2.56", "next_site_eV": 2.38, "neighbours_there_Å": "O 1.76, O 1.81, O 1.85, O 1.86, O 1.96", "guest_moves_Å": 2.8, "film's_largest_move_Å": 1.7, "lesser_sites_passed": 3}, {"top_eV": 3.65, "neighbours_at_the_top_Å": "O 1.76, O 1.77, O 1.81, O 1.90, O 2.27", "next_site_eV": 1.61, "neighbours_there_Å": "O 1.76, O 1.85, O 1.88, O 1.91, O 1.94", "guest_moves_Å": 2.7, "film's_largest_move_Å": 2.1, "lesser_sites_passed": 4}, {"top_eV": 2.94, "neighbours_at_the_top_Å": "O 1.77, O 1.79, O 1.86, O 1.88, O 2.33", "next_site_eV": 1.9, "neighbours_there_Å": "O 1.73, O 1.76, O 1.78, O 1.79", "guest_moves_Å": 1.0, "film's_largest_move_Å": 1.6}, {"top_eV": 2.92, "neighbours_at_the_top_Å": "O 1.76, O 1.77, O 1.78, O 2.04, O 2.40", "next_site_eV": 0.92, "neighbours_there_Å": "O 1.79, O 1.79, O 1.86, O 1.86, O 1.99", "guest_moves_Å": 1.9, "film's_largest_move_Å": 1.7, "lesser_sites_passed": 1}, {"top_eV": 3.05, "neighbours_at_the_top_Å": "O 1.69, O 1.71, O 1.72, O 2.25", "next_site_eV": 2.52, "neighbours_there_Å": "O 1.73, O 1.83, O 1.86, O 1.89, O 2.00, O 2.33", "guest_moves_Å": 2.5, "film's_largest_move_Å": 0.6, "lesser_sites_passed": 2}], "film's_bonds_changed_at_the_end": {"broken": {"Hf–O": 18}, "made": {"Hf–O": 16}}, "lasting_change_in_the_film_eV": -0.41}}, "cell 3": {"search": "11 paths that a learned potential proposed, 194 pulls and 11 bands met 127 sites and 47 converged saddles, in 9,351 force calls, of which the last 3,840 gained little or nothing.", "r²SCAN": {"lowest_site": {"film's_bonds_changed": {"broken": {"Hf–O": 1}}, "neighbours_Å": "O 1.84, O 1.86, O 1.99, Hf 3.15, Hf 3.24", "guest's_Bader_charge_e": 1.38, "cell's_moment_μB": 0, "highest_filled_level": {"over_the_film's_valence_edge_eV": 1.9, "share_on_the_guest": 0.39}, "film's_strain_energy_eV": 3.17, "atoms_within_3.6_Å_of_the_guest_xyz": "O -1.13 -1.40 0.40; O -0.91 0.92 1.34; O 1.43 0.13 1.38; O 0.99 2.57 -0.20; O 1.29 -2.62 -0.16; Hf -2.37 -0.50 1.94; Hf -0.68 2.91 0.94; Hf 1.24 1.84 -2.24; O -0.58 -1.29 2.86; Hf 0.55 -2.59 1.83; Hf -2.03 0.82 -2.39; Hf 2.69 1.72 0.74; O -2.10 2.47 -0.57; Hf 0.20 0.65 3.24; O -1.67 -1.20 -2.63; O -3.24 -0.14 -1.06; Hf -2.56 -2.13 -0.95; O 2.98 1.29 -1.23; O 0.97 0.27 -3.32"}, "highest_top": {"distance_from_the_lowest_site_Å": 7.6, "film's_bonds_changed_since_then": {"broken": {"Hf–O": 6}, "made": {"Hf–O": 3}}, "neighbours_Å": "O 1.69, O 1.70, O 1.75, O 2.23", "guest's_Bader_charge_e": 2.56, "cell's_moment_μB": 0, "film's_strain_energy_eV": 9.03, "atoms_within_3.6_Å_of_the_guest_xyz": "O -1.54 -0.09 -0.67; O 1.15 1.24 0.13; O 0.82 -1.28 0.86; O -1.14 -0.33 1.89; O 0.65 0.40 -2.48; O -0.45 -2.47 -0.91; Hf -2.01 -1.91 0.45; O 2.41 -1.17 -0.93; Hf 2.70 -0.24 0.90; Hf -0.27 2.23 -2.06; Hf 0.29 -1.61 2.87; Hf 1.29 -3.12 -0.03; Hf -3.34 0.79 -0.65; O -2.28 2.38 -1.19; Hf 1.47 3.10 1.07"}, "hops": [{"top_eV": 2.46, "neighbours_at_the_top_Å": "O 1.76, O 1.90, O 1.99, O 2.03, Hf 2.66, Hf 2.67", "next_site_eV": 2.01, "neighbours_there_Å": "O 1.82, O 1.83, O 1.85, Hf 2.72", "guest_moves_Å": 3.4, "film's_largest_move_Å": 1.3, "lesser_sites_passed": 4}, {"top_eV": 2.76, "neighbours_at_the_top_Å": "O 1.73, O 1.75, Hf 2.56", "next_site_eV": 1.96, "neighbours_there_Å": "O 1.78, O 1.78, O 1.81, Hf 2.66", "guest_moves_Å": 1.9, "film's_largest_move_Å": 1.0}, {"top_eV": 2.66, "neighbours_at_the_top_Å": "O 1.75, O 1.76, Hf 2.74", "next_site_eV": 1.1, "neighbours_there_Å": "O 1.84, O 1.86, O 1.95, Hf 3.00", "guest_moves_Å": 2.1, "film's_largest_move_Å": 1.4, "lesser_sites_passed": 1}, {"top_eV": 2.78, "neighbours_at_the_top_Å": "O 1.69, O 1.70, O 1.75, O 2.23", "next_site_eV": 0.27, "neighbours_there_Å": "O 1.81, O 1.81, O 1.90, O 1.92, O 1.95, O 1.96", "guest_moves_Å": 3.5, "film's_largest_move_Å": 0.9, "lesser_sites_passed": 2}, {"top_eV": 2.24, "neighbours_at_the_top_Å": "O 1.83, O 1.87, O 1.91, O 1.92", "next_site_eV": 1.45, "neighbours_there_Å": "O 1.84, O 1.86, O 1.91, O 1.93, O 1.95", "guest_moves_Å": 2.0, "film's_largest_move_Å": 1.9, "lesser_sites_passed": 4}, {"top_eV": 2.03, "neighbours_at_the_top_Å": "O 1.90, O 1.91, O 1.94, O 2.37, Hf 2.77", "next_site_eV": 0.78, "neighbours_there_Å": "O 1.82, O 1.84, O 1.99, Hf 2.93, Hf 3.43", "guest_moves_Å": 1.4, "film's_largest_move_Å": 0.7}], "film's_bonds_changed_at_the_end": {"broken": {"Hf–O": 2}, "made": {"Hf–O": 2}}, "lasting_change_in_the_film_eV": -0.08}}, "cell 4": {"search": "23 paths that a learned potential proposed, 689 pulls and 16 bands met 469 sites and 114 converged saddles, in 36,436 force calls, of which the last 1,380 gained little or nothing. It had gone on from a lower site that was found after it first ended.", "r²SCAN": {"lowest_site": {"film's_bonds_changed": {"broken": {"Hf–O": 24}, "made": {"Hf–O": 26}}, "neighbours_Å": "O 1.76, O 1.78, O 1.80, O 1.80", "guest's_Bader_charge_e": 2.57, "cell's_moment_μB": 0, "film's_strain_energy_eV": 7.55, "atoms_within_3.6_Å_of_the_guest_xyz": "O -1.49 -0.89 -0.32; O -0.62 1.66 0.20; O 1.46 0.61 -0.86; O 0.88 -0.88 1.30; Hf 1.30 2.65 -0.41; O 1.75 -1.88 -1.67; O 0.72 1.89 2.38; O -1.53 0.99 -2.56; Hf 2.78 -1.49 0.20; Hf -3.12 -0.16 1.08; Hf -2.42 -0.83 -2.26; O -2.19 1.10 2.40; Hf -1.92 2.56 -1.31; Hf -0.01 -1.99 2.84; O -2.06 -1.55 2.46; O -3.41 0.69 -0.80"}, "highest_top": {"distance_from_the_lowest_site_Å": 10.2, "film's_bonds_changed_since_then": {"broken": {"Hf–O": 19}, "made": {"Hf–O": 13}}, "neighbours_Å": "O 1.77, O 1.80, O 1.84, O 1.97, O 2.40", "guest's_Bader_charge_e": 2.58, "cell's_moment_μB": 0, "film's_strain_energy_eV": 10.65, "atoms_within_3.6_Å_of_the_guest_xyz": "O -1.49 0.83 0.48; O 1.23 -1.29 -0.24; O 0.10 0.99 -1.55; O 1.13 1.40 0.80; O -1.31 -1.86 0.77; O 1.04 -0.76 2.47; Hf -0.71 2.72 0.38; O -0.72 -1.62 -2.31; Hf 0.64 -2.56 1.39; Hf 0.70 -0.48 -2.93; O 2.51 0.35 -2.16; Hf 2.69 0.42 2.09"}, "hops": [{"top_eV": 3.28, "top_is": "the highest point of a pull or a band, as no saddle converged", "neighbours_at_the_top_Å": "O 1.71, O 1.75, O 1.82, O 2.07, O 2.32", "next_site_eV": -0.03, "neighbours_there_Å": "O 1.80, O 1.84, O 1.90, O 1.91, O 2.00, O 2.06", "guest_moves_Å": 2.9, "film's_largest_move_Å": 1.9, "lesser_sites_passed": 2}, {"top_eV": 3.74, "neighbours_at_the_top_Å": "O 1.78, O 1.79, O 1.87, O 1.92, O 2.15", "next_site_eV": 1.64, "neighbours_there_Å": "O 1.83, O 1.87, O 1.88, O 1.88, O 1.89", "guest_moves_Å": 4.3, "film's_largest_move_Å": 0.9, "lesser_sites_passed": 3}, {"top_eV": 3.47, "neighbours_at_the_top_Å": "O 1.72, O 1.73, O 1.74, O 2.44", "next_site_eV": 0.78, "neighbours_there_Å": "O 1.77, O 1.82, O 1.87, O 1.87, O 2.18", "guest_moves_Å": 4.3, "film's_largest_move_Å": 1.1, "lesser_sites_passed": 3}, {"top_eV": 1.47, "neighbours_at_the_top_Å": "O 1.75, O 1.75, O 1.79, O 2.38, O 2.39", "next_site_eV": 1.02, "neighbours_there_Å": "O 1.79, O 1.82, O 1.85, O 1.89, O 2.35", "guest_moves_Å": 1.4, "film's_largest_move_Å": 0.7, "lesser_sites_passed": 1}, {"top_eV": 3.06, "neighbours_at_the_top_Å": "O 1.76, O 1.77, O 1.80, O 1.97, O 2.23", "next_site_eV": 1.84, "neighbours_there_Å": "O 1.75, O 1.78, O 1.82, O 1.83", "guest_moves_Å": 2.6, "film's_largest_move_Å": 2.3, "lesser_sites_passed": 3}, {"top_eV": 3.78, "neighbours_at_the_top_Å": "O 1.77, O 1.80, O 1.84, O 1.97, O 2.40", "next_site_eV": 3.22, "neighbours_there_Å": "O 1.80, O 1.81, O 1.84, O 1.88, O 1.93", "guest_moves_Å": 2.6, "film's_largest_move_Å": 1.2, "lesser_sites_passed": 2}], "film's_bonds_changed_at_the_end": {"broken": {"Hf–O": 18}, "made": {"Hf–O": 14}}, "lasting_change_in_the_film_eV": -0.42}}}, "doubts": ["Some of these results are doubtful; see the notes after them."], "notes_on_the_results": {"doubts": ["At the lowest site in cell 1, in r²SCAN, r²SCAN+rVV10, PBEsol, HSE06 and DD-PBE0, an electron lies in the film, away from the guest.", "At the lowest site in cell 2, in r²SCAN, r²SCAN+rVV10, PBEsol, HSE06 and DD-PBE0, an electron lies in the film, away from the guest.", "At the highest top in cell 2, in r²SCAN, r²SCAN+rVV10, PBEsol, HSE06 and DD-PBE0, an electron lies in the film, away from the guest.", "At the highest top in cell 3, in r²SCAN, r²SCAN+rVV10, PBEsol, HSE06 and DD-PBE0, an electron lies in the film, away from the guest.", "At the lowest site in cell 4, in r²SCAN, r²SCAN+rVV10, PBEsol, HSE06 and DD-PBE0, an electron lies in the film, away from the guest.", "At the highest top in cell 4, in r²SCAN, r²SCAN+rVV10, PBEsol, HSE06 and DD-PBE0, an electron lies in the film, away from the guest.", "The search in cell 4 was still finding lower chains or sites near its end."]}, "run_times": ["further relaxations at one charge, in r²SCAN at the searches' cutoff, in our DFT code, 4 runs (109 atoms): 73 to 80 s each on one H200.", "a stretch of the search for hops, in r²SCAN at the searches' cutoff, in our DFT code, 2 runs (109 atoms): 486 to 568 s each on one H200.", "searches for saddles and their ends with a learned potential, and not DFT, 12 runs (109 atoms): 360 to 749 s each on one shared H100.", "saddles from proposed paths, in r²SCAN at the searches' cutoff, in our DFT code, 3 runs (109 atoms): 3,334 to 12,157 s each on 16 vCPUs (Intel Xeon).", "a stretch of the search for hops, in r²SCAN at the searches' cutoff, in our DFT code, 18 runs (109 atoms): 5 to 10,425 s each on 16 vCPUs (AMD EPYC, AMD EPYC 9755, Intel Xeon, Intel Xeon 6975P-C).", "bands that could complete a lower chain, in r²SCAN at the searches' cutoff, in our DFT code, 5 runs (109 atoms): 21 to 78 s each on one H100.", "relaxations of the film with the guest taken out, in r²SCAN at the searches' cutoff, in our DFT code, 6 runs (108 atoms): 340 to 1,101 s each on 4 vCPUs (AMD EPYC 9755, Intel Xeon).", "single points in r²SCAN, with the search for lower states, in our DFT code, 17 runs (108 to 109 atoms): 136 to 3,411 s each on 8 vCPUs (AMD EPYC 9755, Intel Xeon, Intel Xeon 6975P-C).", "a stretch of the search for hops, in r²SCAN at the searches' cutoff, in our DFT code, 8 runs (109 atoms): 39 to 1,820 s each on one H100.", "saddles from proposed paths, in r²SCAN at the searches' cutoff, in our DFT code, 2 runs (109 atoms): 107 to 213 s each on one H100.", "single points in r²SCAN, then r²SCAN+rVV10, then PBEsol, with the search for lower states, in our DFT code, 11 runs (109 atoms): 264 to 1,118 s each on 8 vCPUs (AMD EPYC, AMD EPYC 9755, Intel Xeon, Intel Xeon 6975P-C, Intel Xeon Platinum 8488C).", "single points in HSE06, then DD-PBE0, with the search for lower states, in our DFT code, 11 runs (109 atoms): 18 to 70 s each on one H100."]}